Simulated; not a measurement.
{"formula": "HfTe5", "space_group": "Cm", "property": "electronic permittivity and Born charges", "method": {"name": "HSE06 perturbation theory, with the ions held, on the structure from r²SCAN+rVV10", "program": "dft", "known_error": "In our tests of HSE06 on 19 crystals without moments, the electronic permittivity was typically 2% from the measured one, and at worst 35% too low."}, "notes": ["The structure's stability wasn't tested in HSE06.", "The remaining notes are on the crystal's structure and ground state.", "With spin–orbit coupling a gap in r²SCAN+rVV10 is usually too narrow, so it needn't be nearer the real one than the gap without."], "caution": "Some of these results are doubtful; see the notes after them.", "values": {"electronic_permittivity": null, "refractive_index": null, "principal_refractive_indices": null, "birefringence": null, "reflectance_below_the_gap": null, "electronic_polarisability_Å3_per_formula_unit": null, "electronic_permittivity_tensor": null, "born_charges_e": null}, "structure": {"cell": {"a": 13.874, "b": 3.976, "c": 8.917, "beta": 127.69}, "sites": [["Hf", "2a", 0, 0, 0], ["Te", "2a", 0.0571, 0, 0.7318], ["Te", "2a", 0.3647, 0, 0.6854], ["Te", "2a", 0.5145, 0, 0.259], ["Te", "2a", 0.695, 0, 0.1925], ["Te", "2a", 0.7539, 0, 0.9136]], "relaxed_in": "r²SCAN+rVV10", "starting_structure": "a calculated one from the Alexandria database"}, "ground_state": {"method": "r²SCAN+rVV10", "program": "dft", "energy_above_hull_meV_per_atom": 40, "magnetic_order": "none"}, "notes_on_the_results": {"notes": ["Those differ slightly, which adds to the error of any difference between the runs, and can by itself fail a check.", "The numbers that follow are only as calculated, and are too unsure to count as results. The response to a field didn't converge with the k-points of our usual mesh, and no finer one was run.", "Electronic permittivity ε∞, with the ions held: 22.98 along b, and from 6.72 to 22.17 in the plane of a and c, with a mean of 17.29. Well below the gap and above the vibrations, the mean gives a refractive index of 4.158, and the birefringence is 2.202. Light that passes straight through the layers has indices of 4.695 and 4.793, which differ by 0.098.", "Born charges in e, as means over directions: Hf +2.22 (principal values +0.17, +2.86 and +3.62), Te1 +4.85 (principal values −0.07, +4.73 and +9.90), Te2 −3.41 (principal values −6.79, −2.96 and −0.47), Te3 −2.66 (principal values −4.96, −2.40 and −0.61), Te4 +1.08 (principal values −1.87, −0.70 and +5.80), Te5 −2.08 (principal values −4.15, −2.46 and +0.35).", "Where the gap without exact exchange is narrow or closed, as it is here, HSE06's electronic permittivity can be far off.", "Spin–orbit coupling more than halves the gap in r²SCAN+rVV10, so these values, which leave it out, may be far off.", "The remaining notes are on the crystal's structure and ground state.", "The crystal lies 40 meV per atom above another structure of this formula, a measured one (COD 1527386) in space group Cmcm.", "In r²SCAN+rVV10, a gap as narrow as this crystal's is often half the real one, or less."]}, "run_times": {"this_property": ["HSE06 single point (6 atoms, 48 k-points): 21 s on 16 vCPUs (AMD EPYC).", "HSE06 DFPT permittivity and Born charges with their ground state (6 atoms, 48 k-points): 29 min on 16 vCPUs (AMD EPYC).", "r²SCAN DFPT permittivity and Born charges with their ground state (6 atoms, 48 k-points): 64 s on 16 vCPUs (AMD EPYC).", "r²SCAN DFPT permittivity and Born charges with their ground state (6 atoms, 225 k-points, 450-point k-mesh for the density and further k-points of its own for the field's response): 1.7 min on 16 vCPUs (AMD EPYC).", "Together these used 8.5 vCPU-hours."]}}